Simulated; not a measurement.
{"formula": "K3SmGa3B12S12I", "space_group": "P6_322", "property": "relaxed structure and ground state", "method": {"name": "r²SCAN+rVV10", "program": "our DFT code", "spin_orbit_shift_from": {"band gap": "r²SCAN+SOC in VASP", "formation energy": "r²SCAN+SOC in VASP"}, "in_general": "The crystal is relaxed with density functional theory in our DFT code, a plane-wave PAW code, using r²SCAN+rVV10, with spin. That is r²SCAN, a meta-GGA functional, with the nonlocal rVV10 term for dispersion forces. DFT starts from a learned potential's guess (PET-MAD or PET-OMat) where that lies near the starting structure, and from the starting structure too where the guess goes far. A few collinear magnetic orders are tried wherever a moment survives, and the relaxation keeps the starting symmetry unless such an order lowers it. All this is at 0 K, for perfectly ordered crystals, without zero-point energy, spin–orbit coupling or a Hubbard U.", "caveats": ["Sm's empty 4f level may really lie below the conduction band, and narrow the gap.", "Holding 4f in the core leaves false steps in formation energy. Beyond La's own error against measurement, our sesquioxides in plain r²SCAN are bound too weakly by 0.4 eV for each Pr, 0.25 for Nd and 0.1 for Sm, and too strongly by up to 0.1 for Tb to Er and 0.2 for Tm.", "The steps are smaller in alloys. The energy above competing phases mostly cancels these steps. A frozen 4f shell overstates the lanthanides' contraction. In our r²SCAN tests against measured cells, insulators' volumes were typically 2% too large with Pr or Nd and 1 to 2% too small with Dy to Tm, against 0.5% too large with Y, La or Lu.", "Our PAW files hold the 4f electrons of Sm in the core, as those of a trivalent ion, so its 4f moments and levels are left out unless a method treats that shell by name."]}, "notes": ["Sm is calculated as trivalent, with its 4f electrons held in the core, so their moment and levels are left out. Its PAW file is pslibrary's, regenerated by Quantum ESPRESSO 7.5's atomic code with an added f projector that was set by agreement with VASP.", "Holding 4f in the core leaves false steps in formation energy. Beyond La's own error against measurement, our sesquioxides in plain r²SCAN are bound too weakly by 0.4 eV for each Pr, 0.25 for Nd and 0.1 for Sm, and too strongly by up to 0.1 for Tb to Er and 0.2 for Tm. Gd's and Lu's, with 4f in the valence, are 0.15 and 0.2 too weak on that scale. The steps are smaller in alloys. The energy above competing phases mostly cancels these steps. A frozen 4f shell overstates the lanthanides' contraction. In our r²SCAN tests against measured cells, insulators' volumes were typically 2% too large with Pr or Nd and 1 to 2% too small with Dy to Tm, against 0.5% too large with Y, La or Lu. Sm's empty 4f level may really lie below the conduction band, and narrow the gap."], "structure": {"cell": {"a": 12.825, "c": 9.279}, "sites": [["K", "6g", 0.7836, 0, 0], ["Sm", "2c", "1/3", "2/3", 0.25], ["Ga", "6g", 0.4595, 0, 0], ["B", "12i", 0.2036, 0.5355, 0.7842], ["B", "12i", 0.2523, 0.5882, 0.6061], ["S", "12i", 0.0656, 0.3906, 0.8207], ["S", "12i", 0.1582, 0.5052, 0.4463], ["I", "2b", 0, 0, 0.25]], "relaxed_in": "r²SCAN+rVV10", "starting_structure": "a measured one from the Crystallography Open Database", "before_relaxation": {"space_group": "P6_322", "cell": {"a": 12.921, "c": 9.318}, "sites": [["K", "6g", 0.7851, 0, 0], ["Sm", "2c", "1/3", "2/3", 0.25], ["Ga", "6g", 0.4618, 0, 0], ["B", "12i", 0.2034, 0.5358, 0.7832], ["B", "12i", 0.2504, 0.5879, 0.6062], ["S", "12i", 0.0645, 0.393, 0.8205], ["S", "12i", 0.1592, 0.5067, 0.4459], ["I", "2b", 0, 0, 0.25]]}}, "values": {"volume_Å3_per_atom": 20.65, "density_g_per_cm3": 2.81, "formation_energy_eV_per_atom": -0.926, "band_gap_eV": 2.76, "least_direct_gap_eV": 2.76, "formation_energy_with_spin_orbit_eV_per_atom": -0.924, "band_gap_with_spin_orbit_eV": 2.75, "magnetic_order_without_4f_moments": "none"}, "measured": ["Measured at an unlisted temperature: a = 12.921 Å and c = 9.318 Å (Guo et al., Chemical Communications, 2009; COD 7104623). The relaxed volume is 1.9% smaller. In the measured cell, the relaxed fractional coordinates put every atom within 0.04 Å of its measured place."], "notes_on_the_results": {"notes": ["Relaxed K₃SmGa₃B₁₂S₁₂I: space group P6_322, 64 atoms in the primitive cell, 20.65 Å³ per atom, 2.81 g/cm³", "Neighbours: K has 6 S (2 at 3.25, 2 at 3.56 and 2 at 3.98 Å) and 2 I at 3.62 Å. Sm has 6 S at 2.83 Å [SmS₆ octahedron, angles 83 to 101°]. Ga has 4 S (2 at 2.24 and 2 at 2.34 Å) [GaS₄ tetrahedron, angles 102 to 117°]. B1 and B2 have 5 B at 1.76 to 1.82 Å and 1 S at 1.85 to 1.87 Å. S1 has 1 B at 1.85 Å, 1 Ga at 2.24 Å (B–S–Ga 96°) and 2 K at 3.56 and 3.98 Å. S2 has 1 B at 1.87 Å, 1 Ga at 2.34 Å (B–S–Ga 96°), 1 Sm at 2.83 Å and 1 K at 3.25 Å. I has 6 K at 3.62 Å. The shortest K–B distance is 4.33 Å.", "Formation energy: −0.926 eV per atom, from bcc K (space group Im-3m), rhombohedral Sm (space group R-3m), α-Ga (space group Cmce), α-rhombohedral B (space group R-3m), orthorhombic S₈ (space group Fddd) and solid I₂ (space group Cmce).", "Magnetism: no moments survive from a start with parallel spins. Sm's 4f moment is left out, since its 4f electrons are held in the core.", "Band gap (r²SCAN+rVV10): 2.76 eV, direct, at Γ.", "Band gap in VASP's r²SCAN, with spin–orbit coupling: 2.78 eV, against 2.80 eV without it. The same change would take the gap in our DFT code's r²SCAN+rVV10 to 2.75 eV, and leave it direct, or nearly so.", "In VASP's r²SCAN the coupling raises the formation energy by 0.002 eV per atom, which would take the value in our DFT code's r²SCAN+rVV10 to −0.924."]}, "run_times": {"this_calculation": ["The learned potential PET-OMat, first guess at the structure, which DFT may not use (64 atoms): 14 s on 4 vCPUs (Intel Xeon).", "Our DFT code, r²SCAN+rVV10 single point, 2 runs (64 atoms): 19 s (12 k-points, spin-polarised) and 63 s (36 k-points) on 16 vCPUs.", "Our DFT code, r²SCAN+rVV10 relaxation (64 atoms, 12 k-points, 5 steps): 21 s on 16 vCPUs (AMD EPYC).", "Our DFT code, r²SCAN+rVV10 single point with band energies, 2 runs (64 atoms, 12 k-points): 16 s (bands at 3 k-points) and 2.0 min (bands at 28 k-points) on 16 vCPUs."]}}